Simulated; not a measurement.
{"formula": "CoCO3", "space_group": "Cmcm", "property": "band gap", "method": {"name": "HSE06, without phonons or spin–orbit coupling", "program": "dft", "known_error": "In our tests on 44 magnetic insulators of 3d metals, HSE06 missed the measured gap, mostly an edge of absorption, by 0.7 eV on average, and was usually too wide."}, "notes": ["HSE06's band edges were sought on its k-mesh, at points where the ground state's bands lie at or near their edges, and where its own levels pointed to a narrower gap. So a place that symmetry doesn't fix is usually taken from those bands, and is only rough.", "Excitations within a partly filled d shell can absorb light far below this gap.", "Coordinates of k are in the reciprocal axes of the conventional cell.", "The remaining notes are on the crystal's structure and ground state.", "r²SCAN+U can choose the wrong magnetic order, or give one to a crystal that really has none."], "values": {"band_gap_eV": 4.7, "gap_type": "indirect, but nearly direct", "valence_top_at": "zone-boundary point k = (0.5, 0.5, 0)", "conduction_bottom_at": "near k = (0.4, 1, 0)", "least_direct_gap_eV": 4.71, "least_direct_gap_at": "near k = (0.54, 0, 0)", "sizes_of_the_largest_moments_within_atomic_spheres_μB": {"Co": 2.65}}, "structure": {"cell": {"a": 3.233, "b": 8.158, "c": 7.419}, "sites": [["Co", "4a", 0, 0, 0], ["C", "4c", 0, 0.2849, 0.25], ["O", "4c", 0, 0.1285, 0.25], ["O", "8f", 0, 0.3631, 0.099]], "relaxed_in": "r²SCAN+U (U = 2.3 eV on Co)", "starting_structure": "a calculated one from the Alexandria database"}, "ground_state": {"method": "r²SCAN+U", "program": "dft", "energy_above_hull_meV_per_atom": 41, "band_gap_eV": 3.5, "magnetic_order": "antiferromagnetic"}, "notes_on_the_results": {"notes": ["The remaining notes are on the crystal's structure and ground state.", "The crystal lies 41 meV per atom above another structure of this formula, a measured one (COD 9007713) in space group R-3c."]}, "run_times": {"this_property": ["HSE06 single point with band energies (10 atoms, 81 k-points, bands at 12 k-points, spin-polarised): 16 s on 16 vCPUs (AMD EPYC)."]}}